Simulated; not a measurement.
{"formula": "VRuSb", "space_group": "F-43m", "property": "point defect", "of": {"defect": "C on Sb's site"}, "method": {"name": "r²SCAN supercell at one k-point, searched from several starting structures in PBEsol, corrected for its size, and set against HSE06's band edges", "program": "VASP 6.6.1, with our DFT code for the band edges and the permittivity, and pydefect 0.10.1 for the correction", "known_error": "Twenty-four acceptors' levels were 0.26 eV from measured ones on average, and mostly too deep; formation energies were 0.5 eV off for Schottky and Frenkel pairs, nearly all in halides, and a like calculation of neutral oxygen vacancies was 0.8 eV off."}, "notes": ["Each charge's spin was chosen at a k-point that splits degenerate levels, and in PBEsol unless another came close there, so a higher one may be the true one. Only the nearest neighbours are listed, so longer bonds may be left out."], "caution": "The crystal's structure or ground state is in some doubt; see the notes after the results.", "values": {"host_band_gap_eV": 1.16, "stable_charges": null, "transition_levels": [{"charges": "+2/+1", "above_valence_band_eV": null, "below_conduction_band_eV": null}, {"charges": "+1/0", "above_valence_band_eV": null, "below_conduction_band_eV": null}, {"charges": "0/-1", "above_valence_band_eV": null, "below_conduction_band_eV": null}], "formation_energy_with_fermi_level_at_valence_band_top_eV": {"+2": 3.35, "+1": null, "0": null, "-1": 6.01}, "formation_energy_with_fermi_level_in_mid_gap_eV": null, "growth_for_these_energies": {"favours_the_defect": "most", "chemical_potentials_from_elements_at_0_K_eV": {"C": -0.94, "Sb": -0.3}, "in_equilibrium_with": ["the phases into which the crystal would decompose, in its place", "solid RuSb₂ from the Materials Project", "solid V₂Ru from OQMD", "solid V₆C₅ from the Materials Project", "solid V₅Ru₃ from Alexandria"]}, "unpaired_electrons": {"+2": 3, "-1": 0}}, "structure": {"cell": {"a": 6.007}, "sites": [["V", "4a", 0, 0, 0], ["Ru", "4c", 0.25, 0.25, 0.25], ["Sb", "4b", 0.5, 0.5, 0.5]], "relaxed_in": "r²SCAN", "starting_structure": "a calculated one from the Materials Project"}, "ground_state": {"method": "r²SCAN", "program": "our DFT code", "energy_above_hull_meV_per_atom": 14, "magnetic_order": "none"}, "notes_on_the_results": {"notes": ["Charges from +3 to −1 were calculated, in a supercell of 48 atoms whose images lie 10.4 Å apart. There, at one mean-value k-point, away from Γ, VASP relaxed 20 defect structures with PBEsol, and then, with r²SCAN, the best at each charge that the defect held. A relaxation stops, often at its first step in the second functional, once it is predicted to gain under 4 meV more in the first or 8 meV in the second, and that gain is counted. One that runs out of steps may have up to 50 meV left. The size correction (after Kumagai and Oba) uses a static permittivity of 49.", "Aligned by the mean electrostatic potential, HSE06's valence-band top lies 0.28 eV below r²SCAN's, and its conduction-band bottom 0.45 eV above r²SCAN's, whose gap is 0.44 eV with the supercell's settings. These values leave out spin–orbit coupling, which narrows the ground state's gap by 0.03 eV. Unless it is said below, a deep level stays put while those edges move, so its depth changes by that edge's shift.", "The level (+1/0) isn't given: a further electron may well be held like the one before it, but this method can't show how deeply. The charge of −1 may not be stable at all, since the state at a charge of 0 may lie lower.", "At a charge of −1, it has 4 Ru at 2.34 to 2.38 Å and 6 V at 2.85 to 2.88 Å, where Sb had 4 Ru at 2.60 Å and 6 V at 3.00 Å. At a charge of +2, with three unpaired electrons and 65% of the atoms' spin on five V, it has 4 Ru at 1.96 to 2.09 Å and 3 V at 2.58 Å, where Sb had 4 Ru at 2.60 Å and 6 V at 3.00 Å (of which 3 V are now 3.63 to 3.66 Å away), and lies 0.9 Å off the site, and one Ru atom has moved 1.5 Å towards the defect's site.", "At a charge of +1 it or the atoms near it can rearrange, but the best such structure that was found misses being stable by 0.54 eV where it comes nearest: it has 4 Ru at 2.17 to 2.26 Å and 5 V at 2.39 to 2.94 Å, where Sb had 4 Ru at 2.60 Å and 6 V at 3.00 Å (of which 1 V is now 3.60 Å away), and lies 0.4 Å off the site, and 2 Ru atoms have moved 0.7 Å towards the defect's site.", "These energies put the crystal 14 meV per atom above its competing phases of other formulas, which is within the functional's error, so it is taken as level with them, which narrows the chemical potentials' range or fixes them.", "These further numbers aren't settled. A state at a charge of 0 isn't counted, since a carrier might trap itself more deeply. If it is counted, then by r²SCAN's own states, at +2, +1, 0 and −1, the metastable (+1/0) lies 0.55 eV above the valence-band top, (+2/−1) lies 0.27 eV below the conduction-band bottom and (+2/+1) lies 0.27 eV inside the conduction band.", "There is only a bound on the energy at a charge of +1 and 0, so the levels on either side aren't settled, and nor is the energy in mid-gap.", "These numbers aren't settled, and are only for information. The charges that came out stable are +2 and −1. With the Fermi level at the valence-band top, the formation energy came out at 4.49 eV or less at a charge of +1 and 5.65 eV or less at 0. A bound isn't a run's energy, but that of the next charge with a weakly bound carrier added. Counted from the valence-band top, the runs put the level (+2/−1) at 0.89 eV. In mid-gap the formation energy came out at 4.51 eV.", "The remaining notes are on the crystal's structure and ground state.", "In r²SCAN, a gap as narrow as this crystal's is often half the real one, or less."]}, "run_times": {"this_property": ["Our DFT code, r²SCAN single point (3 atoms, 6×6×6 k-mesh): 3 s on 4 vCPUs (AMD EPYC).", "Our DFT code, HSE06 single point with band energies (3 atoms, 7×7×7 k-mesh, bands at 7 k-points): 32 s on 16 vCPUs (AMD EPYC).", "Our DFT code, r²SCAN single point with band energies (3 atoms, 7×7×7 k-mesh, bands at 4 k-points): 3 s on 4 vCPUs (AMD EPYC).", "Our DFT code, r²SCAN DFPT Γ-point phonons, permittivity and Born charges with their ground state (3 atoms, 432 k-points, further k-points of its own for the field's response): 19 s on 4 vCPUs (AMD EPYC).", "pydefect, finite-size charge corrections, 18 runs: 1 to 3 s each on 4 vCPUs (AMD EPYC), summing to 40 s.", "Its runs, timed or not, include those on the perfect crystal, and any on an element, but not those behind its hull of competing phases."]}}